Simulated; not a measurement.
{"formula": "LiSiBO4", "space_group": "I-4", "property": "Seebeck coefficient against doping and temperature", "of": {"carriers": "electrons"}, "method": {"name": "Boltzmann equation at a constant relaxation time, on r²SCAN's bands with spin–orbit coupling", "program": "The DFT code and BoltzTraP2 26.3.1", "known_error": "In our only tests with gaps over 1 eV in r²SCAN, on three oxides and TiCoSb, whose gaps reach 2.2 eV, it fell short of all 14 measured coefficients, typically by a third."}, "notes": ["BoltzTraP2 interpolated the bands from 190 k-points that symmetry leaves distinct, and misses further points near the edges by about 1 meV.", "Each mass is that of one parabolic band with as many electrons and the same conductivity or Seebeck coefficient.", "The values without an axis are for grains of all orientations side by side.", "While one sign of carrier conducts, the coefficient depends on how the relaxation time changes with energy, and not on its length. The second set of values has scattering in proportion to the density of states, which in doped crystals missed measurements by more, nearly always falling short, and sometimes had the wrong sign.", "The highest power factor is sought among the dopings of 10¹⁷ to 10²¹ per cm³ that give the coefficient the carriers' own sign, and leave the Fermi level within 0.5 eV of the gap.", "Doping only moves the Fermi level in the static crystal's bands, which is crude at 10²¹ per cm³. Phonon drag and polarons are left out, and whether the crystal can be so doped or so heated isn't calculated.", "The remaining notes are on the crystal's structure and ground state.", "The gap in r²SCAN is typically 20 to 30% too narrow, by our tests."], "caution": "Some of these results are doubtful; see the notes after them.", "structure": {"cell": {"a": 4.391, "c": 6.829}, "sites": [["Li", "2a", 0, 0, 0], ["Si", "2b", 0, 0, 0.5], ["B", "2c", 0, 0.5, 0.25], ["O", "8g", 0.1552, 0.2719, 0.3719]], "relaxed_in": "r²SCAN", "starting_structure": "a calculated one from the Materials Project"}, "values": {"net_doping_per_cm3": [1e+18, 1e+19, 1e+20, 1e+21], "seebeck_coefficient_microvolt_per_K": {"300 K": [-421, -229, -77, null], "600 K": [-511, -315, -137, null], "900 K": [-565, -368, -181, null]}, "seebeck_coefficient_with_scattering_by_density_of_states_microvolt_per_K": {"300 K": [-371, -185, -51, null], "600 K": [-462, -268, -99, null], "900 K": [-514, -318, -137, null]}, "seebeck_coefficient_by_axis_microvolt_per_K": {"a": {"300 K": [-421, -229, -77, null], "600 K": [-511, -315, -138, null], "900 K": [-565, -368, -182, null]}, "c": {"300 K": [-421, -229, -77, null], "600 K": [-511, -315, -137, null], "900 K": [-564, -367, -180, null]}}, "conductivity_over_relaxation_time_1e18_per_ohm_m_s": {"300 K": [0.049, 0.48, 4.7, null], "600 K": [0.047, 0.47, 4.6, null], "900 K": [0.046, 0.46, 4.5, null]}, "conductivity_over_relaxation_time_by_axis_1e18_per_ohm_m_s": {"a": {"300 K": [0.048, 0.48, 4.7, null], "600 K": [0.047, 0.47, 4.6, null], "900 K": [0.046, 0.46, 4.5, null]}, "c": {"300 K": [0.049, 0.49, 4.7, null], "600 K": [0.048, 0.47, 4.6, null], "900 K": [0.046, 0.46, 4.5, null]}}, "fermi_level_above_the_conduction_band_bottom_eV": {"300 K": [-0.06, 0.01, 0.13, null], "600 K": [-0.18, -0.05, 0.11, null], "900 K": [-0.31, -0.13, 0.08, null]}, "conductivity_mass_in_electron_masses": {"300 K": [0.58, 0.58, 0.6, null], "600 K": [0.6, 0.6, 0.61, null], "900 K": [0.61, 0.61, 0.63, null]}, "seebeck_mass_in_electron_masses": {"300 K": [0.57, 0.57, 0.58, null], "600 K": [0.57, 0.57, 0.58, null], "900 K": [0.58, 0.58, 0.58, null]}, "highest_power_factor_over_relaxation_time_1e10_W_per_m_K2_s": {"300 K": 3.1, "600 K": 8.7, "900 K": 16}, "doping_at_that_power_factor_per_cm3": {"300 K": 4e+19, "600 K": 1e+20, "900 K": 2e+20}, "seebeck_coefficient_at_that_power_factor_microvolt_per_K": {"300 K": -130, "600 K": -135, "900 K": -136}, "gap_of_these_bands_eV": 7.4}, "ground_state": {"method": "r²SCAN", "program": "dft", "energy_above_hull_meV_per_atom": 0, "magnetic_order": "none"}, "notes_on_the_results": {"notes": ["The bands have a gap of 7.40 eV, against a gap of 7.40 eV without spin–orbit coupling.", "Within 0.3 eV of their bottom, the conduction bands have minima at Γ (one valley).", "A null Seebeck coefficient at one doping is where the Fermi level would lie over 0.5 eV beyond the gap, which wasn't calculated."]}, "run_times": {"this_property": ["r²SCAN+SOC single point with band energies, 2 runs (7 atoms, 128 k-points): 6 s (bands at 87 k-points) and 6 s (bands at 128 k-points) on 16 vCPUs (AMD EPYC).", "r²SCAN+SOC single point with band energies (7 atoms, 128 k-points, bands at 15 k-points): 10 s on 4 vCPUs (Intel Xeon).", "BoltzTraP2, band interpolation and Boltzmann transport (7 atoms, 12 bands, 190 irreducible k-points): 13 s on 4 vCPUs (AMD EPYC).", "BoltzTraP2, band interpolation and search for valleys (7 atoms, 12 bands, 190 irreducible k-points): 6 s on 4 vCPUs (AMD EPYC).", "Together these used 5.1 vCPU-minutes."]}}